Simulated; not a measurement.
{"material": "amorphous Ge₃₄As₂₆Se₃₁Te₉", "nominal_atomic_percent": {"As": 26.0, "Ge": 34.0, "Se": 31.0, "Te": 9.0}, "how_its_cells_were_made": "A learned potential (a NEP) cooled 6 melts of about 100 atoms (starting temperature 1200 K) at 0.7 K/ps, under 0.3 GPa, and another, PET-MAD, annealed them. VASP, in r²SCAN+rVV10 without spin, then relaxed each glass's atoms and volume at 0 K. The melts were cooled under a load, which was chosen to bring six trial glasses near their measured densities. So fast a quench leaves more disorder than a real glass has, and the composition may really crystallise or unmix.", "cell": "Number 1 of 6. One cell's values scatter about the glass's.", "atoms_in_the_cell": {"As": 26, "Ge": 34, "Se": 31, "Te": 9}, "structure": {"method": "A learned potential's quench, last relaxed in r²SCAN+rVV10 by our DFT code.", "cubic_cell_side_angstrom": 13.916, "positions_angstrom": {"As": [[5.84, 2.19, 2.13], [6.71, 3.83, 8.72], [13.02, 10.3, 10.26], [6.93, 0.17, 9.24], [1.27, 1.3, 12.03], [7.73, 3.86, 2.08], [3.47, 13.67, 0.48], [2.11, 1.82, 0.36], [8.89, 2.76, 11.92], [11.94, 10.38, 8.02], [0.18, 10.31, 6.74], [7.55, 5.99, 9.46], [13.54, 13.43, 12.62], [13.61, 0.09, 8.44], [3.23, 5.97, 5.99], [3.28, 10.76, 9.47], [4.68, 10.49, 0.86], [6.83, 0.52, 3.72], [11.21, 10.63, 13.57], [5.76, 0.74, 0.11], [5.46, 1.19, 5.68], [4.9, 2.25, 12.16], [5.45, 12.38, 3.52], [1.98, 7.93, 2.29], [0.9, 12.67, 6.73], [3.11, 1.27, 4.73]], "Ge": [[11.73, 3.78, 6.27], [8.71, 11.85, 11.23], [13.18, 2.67, 12.13], [3.38, 13.49, 2.99], [1.1, 9.64, 8.94], [12.48, 11.26, 1.7], [1.13, 6.95, 11.26], [5.98, 9.61, 10.09], [12.46, 13.08, 4.74], [6.89, 2.24, 10.62], [0.02, 7.74, 0.72], [9.37, 8.53, 3.05], [8.05, 8.47, 13.4], [3.71, 3.16, 3.29], [11.61, 5.53, 10.12], [11.44, 12.81, 7.92], [6.46, 9.3, 6.45], [3.59, 2.77, 7.17], [12.62, 7.14, 2.81], [6.21, 9.39, 2.57], [0.07, 12.54, 10.38], [9.3, 4.95, 10.82], [11.23, 3.73, 3.63], [0.78, 5.35, 0.33], [2.46, 10.35, 2.03], [13.55, 2.85, 2.97], [1.62, 4.28, 2.44], [7.64, 4.16, 13.54], [3.2, 12.56, 7.69], [5.06, 12.66, 5.97], [8.07, 2.81, 6.6], [8.88, 6.47, 7.39], [4.06, 8.47, 13.4], [1.72, 6.14, 4.06]], "Se": [[2.38, 12.26, 11.09], [2.02, 11.7, 3.9], [4.89, 4.67, 4.71], [7.22, 7.37, 1.78], [0.77, 11.28, 0.59], [3.79, 6.82, 1.23], [11.48, 13.28, 2.47], [8.32, 5.02, 5.62], [2.03, 4.96, 12.2], [1.44, 7.24, 8.93], [4.98, 8.89, 4.6], [3.62, 0.74, 8.8], [5.32, 8.13, 8.14], [8.11, 10.68, 3.09], [1.91, 8.91, 12.42], [10.32, 13.3, 5.92], [9.07, 6.06, 13.02], [12.64, 4.06, 0.03], [4.41, 4.39, 8.81], [10.07, 2.77, 7.98], [6.43, 12.73, 11.17], [10.42, 8.59, 0.6], [6.93, 11.57, 7.02], [11.6, 0.91, 12.48], [5.34, 4.44, 12.98], [1.66, 4.42, 6.88], [13.47, 6.39, 4.96], [8.72, 8.6, 6.28], [10.66, 5.8, 2.48], [5.51, 7.65, 11.73], [0.36, 0.89, 1.73]], "Te": [[13.2, 3.59, 9.67], [8.97, 9.45, 10.35], [12.5, 7.24, 11.85], [9.12, 12.16, 13.76], [11.39, 6.85, 7.92], [9.72, 13.86, 9.75], [9.72, 2.2, 2.03], [12.1, 9.66, 3.74], [13.49, 1.8, 5.42]]}}, "density": {"method": "The volume that VASP's r²SCAN+rVV10 gave after the learned potential's quench.", "known_error": "It was about 4% under the measured density in 32 chalcogenide glasses and films.", "g_per_cm3": 4.94}, "thermal_conductivity": {"method": "Calculated by the harmonic theory of Allen and Feldman, in r²SCAN+rVV10 without spin, by our plane-wave PAW DFT code. That relaxed the cell's atoms again at its volume, to 0.003 eV/Å, and found its force constants by perturbation theory, at 300 eV and Γ. They were interpolated to 4×4×4 wavevectors, with the long-ranged forces of the Born charges. A mode's diffusivity sums its couplings to the others by the heat flux, and we gave that sum's delta function a Gaussian's standard deviation of 0.42 meV, which is four spacings of the lower half of the modes. The modes have Bose–Einstein statistics, and the structure is frozen at every temperature. Anharmonicity, the long free paths of sound waves, any electrons' heat and a film's interfaces are left out.", "known_error": "It usually reads low, and it failed its check on changes. For about 35 chalcogenide glasses and films at room temperature, it gave a median of about 0.75 of the measured value, and 0.6 to 1.15 for eight in ten. Most bulk selenides read about 0.7, as did Ge₂Sb₂Te₅, the best-measured film, while one laboratory's films and two Te-rich glasses mostly read high. It followed the changes among bulk Ge–Ga–Se glasses, but among like tellurides it did worse than assuming none. Other temperatures are unchecked, and many such glasses soften or crystallise below 600 K.", "at_300_k_w_per_m_k": 0.187, "along_x_y_and_z_at_300_k_w_per_m_k": [0.174, 0.197, 0.19], "by_temperature_w_per_m_k": {"100 K": 0.168, "150 K": 0.179, "200 K": 0.184, "250 K": 0.186, "300 K": 0.187, "400 K": 0.189, "500 K": 0.189, "600 K": 0.19}}, "dielectric_response": {"method": "Perturbation theory in r²SCAN+rVV10 by our DFT code, on one shifted k-point, with the ions' part from the harmonic modes at Γ. One soft mode can dominate that part in a cell.", "known_error": "These weren't checked against measurements, and defect levels in a quenched cell's gap can inflate them. In 99 chalcogenide cells the electronic constant was a median 6% above that of a method in VASP, and the static one 9%. In this cell, the program warned that the k-points may be too few for this response.", "electronic_dielectric_constant": 13.3, "static_dielectric_constant": 24.2, "mean_born_charges_e": {"As": 0.04, "Ge": 2.03, "Se": -1.86, "Te": -1.37}}, "run_times": ["r²SCAN+rVV10 relaxation, perturbation theory with a field and Allen–Feldman sums in our DFT code (100 atoms): 1,085 s on 16 vCPUs (AMD EPYC)."]}